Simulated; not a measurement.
{"formula": "C28H28Cu2I2N6S2", "space_group": "P-1", "property": "surface energy and band edges", "of": {"face": "(0 1 0)", "terminations": ["H (out of CNH), with CH at 0.69 Å, CN (out of CNH) at 1.08 Å, H at 1.24 Å, C3H at 1.96 Å, C2N (out of C2N2) at 2.36 Å, S at 2.56 Å, C2H at 3.21 Å, 3 H at 3.52 Å, 2 C (out of C2H) at 3.68 Å, CH at 4.31 Å, 2 H (out of 3 H) at 4.53 Å, H at 4.67 Å, H at 4.84 Å, 2 H (out of 3 H) at 5.03 Å and CH at 5.20 Å beneath it as cut", "H (out of 3 H), with H (out of 3 H) at 0.49 Å, C at 0.85 Å, H (out of C2H) at 1.29 Å, C at 1.85 Å, N (out of C2N2) at 2.66 Å, I at 2.77 Å, H (out of CNH) at 3.79 Å, Cu at 4.08 Å, CH at 4.48 Å, Cu at 4.65 Å, CN (out of CNH) at 4.87 Å and H at 5.03 Å beneath it as cut"]}, "method": {"name": "r²SCAN+rVV10 on a slab", "program": "dft"}, "notes": ["The cut isn't flat, but goes round some atoms.", "The cut breaks 1.1 N–Cu (2.03 Å) bonds per nm², for the two new faces together.", "The slab's two sides differ, so its energy and stress are their means, and any pair of numbers is in the order of the terminations.", "The slab is bare and stoichiometric. A learned potential (PET-OMat) chose its cut and starting positions, from which r²SCAN+rVV10 relaxed it, with its middle held.", "The values leave out spin–orbit coupling.", "The remaining notes are on the crystal's structure and ground state.", "r²SCAN binds monovalent Cu in halides too weakly against divalent Cu and the metal, by 0.3 to 0.5 eV for each Cu atom in our tests against measurement. So it makes the real CuCl, CuBr and CuI unstable, and halides with less Cu too stable.", "r²SCAN+rVV10 puts Cu's and Ag's filled d levels too high, so such a compound's gap is typically 0.6 to 1.1 eV too narrow, and can close."], "caution": "Some of these results are doubtful; see the notes after them.", "values": {"mean_surface_energy_J_per_m2": null, "ionisation_energy_eV": null, "electron_affinity_eV": null}, "structure": {"cell": {"a": 7.71, "b": 9.635, "c": 11.498, "alpha": 109.51, "beta": 90.87, "gamma": 111.28}, "sites": [["N", "2i", 0.0986, 0.2849, 0.086], ["N", "2i", 0.1796, 0.4381, 0.3048], ["N", "2i", 0.2844, 0.7036, 0.5712], ["H", "2i", -0.0143, 0.8523, 0.1371], ["H", "2i", 0.0202, 0.5686, 0.3807], ["H", "2i", 0.0047, 0.8686, 0.6662], ["H", "2i", 0.1841, 0.5157, 0.8157], ["H", "2i", 0.1656, 0.949, 0.3494], ["H", "2i", 0.204, 0.9635, 0.7876], ["H", "2i", 0.2115, 0.0223, 0.6557], ["H", "2i", 0.2064, 0.0304, 0.0316], ["H", "2i", 0.318, 0.5798, 0.9895], ["H", "2i", 0.3727, 0.1881, -0.0045], ["H", "2i", 0.3652, 0.8467, 0.8978], ["H", "2i", 0.4193, 0.8571, 0.3798], ["H", "2i", 0.4668, 0.9903, 0.1284], ["H", "2i", 0.4934, 0.6733, 0.2], ["Cu", "2i", 0.3583, 0.5341, 0.4678], ["C", "2i", 0.0405, 0.4878, 0.2955], ["C", "2i", 0.0361, 0.6598, 0.9229], ["C", "2i", 0.0734, 0.5595, 0.8158], ["C", "2i", 0.0978, 0.8145, 0.1519], ["C", "2i", 0.1402, 0.7118, 0.0485], ["C", "2i", 0.1587, 0.921, 0.687], ["C", "2i", 0.1979, 0.3338, 0.1974], ["C", "2i", 0.198, 0.8677, 0.2703], ["C", "2i", 0.2298, 0.8013, 0.6225], ["C", "2i", 0.284, 0.6614, 0.0674], ["C", "2i", 0.3417, 0.818, 0.2874], ["C", "2i", 0.3487, 0.1237, 0.0597], ["C", "2i", 0.3838, 0.7143, 0.1856], ["C", "2i", 0.4968, 0.0552, 0.0643], ["S", "2i", 0.3696, 0.2622, 0.2161], ["I", "2i", 0.2949, 0.3095, 0.5638]], "relaxed_in": "r²SCAN+rVV10", "starting_structure": "a measured one from the Crystallography Open Database", "slab": {"atoms": 136, "thickness_A": 16.7, "surface_cell": {"a": 7.71, "b": 11.5, "gamma": 89.1}}}, "ground_state": {"method": "r²SCAN+rVV10", "program": "dft", "energy_above_hull_meV_per_atom": 207, "magnetic_order": "none"}, "notes_on_the_results": {"notes": ["More than 3.5 Å below the face, neighbouring atoms move 0.7 Å against each other as the slab relaxes, so it may no longer be a piece of this crystal. So its figures are unreliable, and none is given as a value.", "The remaining notes are on the crystal's structure and ground state.", "Its volume ends 5% smaller than in the measured structure from which it began. The calculation leaves out thermal and zero-point expansion."], "on_the_method": {"known_error": "None applies, since it gives no value."}}, "run_times": {"this_property": ["The learned potential PET-OMat, first guess at the structure, which DFT may not use (68 atoms): 37 s on 4 vCPUs (AMD EPYC).", "The learned potential PET-OMat, screening and relaxations of candidate slabs, 6 runs: from 8 s (at most 128 atoms) to 23 min (at most 200 atoms, 9 faces) on 16 vCPUs, summing to 36 min.", "r²SCAN+rVV10 relaxation in a fixed cell, 5 runs (6 k-points, cell with vacuum): from 2.7 min (136 atoms, 17 steps) to 7.9 min (204 atoms, 20 steps) on 16 vCPUs, summing to 26 min.", "r²SCAN+rVV10 single point, 12 runs: from 10 s (68 atoms, 3×3×3 k-mesh) to 2.5 min (204 atoms, 9 k-points, cell with vacuum) on 16 vCPUs, summing to 8.4 min.", "r²SCAN+rVV10 single point with band energies, 4 runs: from 17 s (68 atoms, 12 k-points, bands at 1 k-point) to 4.6 min (204 atoms, 9 k-points, bands at 17 k-points, cell with vacuum) on 16 vCPUs, summing to 6.6 min.", "HSE06 single point with band energies (68 atoms, 12 k-points, bands at 1 k-point): 33 s on 32 vCPUs (Intel Xeon).", "HSE06 single point, 2 runs (136 atoms, cell with vacuum): 2.2 min (2 k-points) and 6.2 min (4 k-points) on 16 vCPUs (Intel Xeon).", "Together these used 23 vCPU-hours.", "These runs were for 3 cuts of its faces together."]}}